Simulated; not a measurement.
{"formula": "C6H28As4N2O20Zn4", "space_group": "P-1", "property": "electric field gradients and quadrupole couplings", "method": {"name": "r²SCAN+rVV10", "program": "dft", "known_error": "In our tests on 74 crystals, 83 quadrupole couplings of various elements lay typically 10% from the measured ones, and within 25% four times in five, though small ones can be far off."}, "notes": ["The gradients are for atoms at rest. Vzz is the tensor's principal value of largest size. A coupling is the size of eQVzz/h, for the isotope's tabulated quadrupole moment Q (Stone, IAEA, INDC(NDS)-0833, 2021). A site's number counts its element's sites in the structure's order.", "Our tests had no ²H, and no ¹⁴N in a molecule. Where water or a CH₃, NH₃ or NH₄ group turns, a measured coupling is an average, and can be far smaller.", "The remaining notes are on the crystal's structure and ground state.", "The gap in r²SCAN+rVV10 is typically 20 to 30% too narrow, by our tests."], "caution": "Some of these results are doubtful; see the notes after them.", "values": {"sites": {"N": {"Vzz_1e21_V_per_m2": -3.49, "asymmetry": 0.1, "isotope": "14N", "quadrupole_coupling_size_MHz": 1.72, "highest_NQR_line_MHz": 1.34}, "H1": {"Vzz_1e21_V_per_m2": 2.48, "asymmetry": 0.14, "isotope": "2H", "quadrupole_coupling_size_MHz": 0.171, "highest_NQR_line_MHz": 0.135}, "H2": {"Vzz_1e21_V_per_m2": 2.76, "asymmetry": 0.09, "isotope": "2H", "quadrupole_coupling_size_MHz": 0.191, "highest_NQR_line_MHz": 0.147}, "H3": {"Vzz_1e21_V_per_m2": 2.67, "asymmetry": 0.11, "isotope": "2H", "quadrupole_coupling_size_MHz": 0.185, "highest_NQR_line_MHz": 0.143}, "H4": {"Vzz_1e21_V_per_m2": 2.5, "asymmetry": 0.09, "isotope": "2H", "quadrupole_coupling_size_MHz": 0.173, "highest_NQR_line_MHz": 0.133}, "H5": {"Vzz_1e21_V_per_m2": 2.69, "asymmetry": 0.11, "isotope": "2H", "quadrupole_coupling_size_MHz": 0.186, "highest_NQR_line_MHz": 0.145}, "H6": {"Vzz_1e21_V_per_m2": 2.66, "asymmetry": 0.1, "isotope": "2H", "quadrupole_coupling_size_MHz": 0.184, "highest_NQR_line_MHz": 0.142}, "H7": {"Vzz_1e21_V_per_m2": 1.84, "asymmetry": 0.02, "isotope": "2H", "quadrupole_coupling_size_MHz": 0.127, "highest_NQR_line_MHz": 0.096}, "H8": {"Vzz_1e21_V_per_m2": 2.86, "asymmetry": 0.11, "isotope": "2H", "quadrupole_coupling_size_MHz": 0.197, "highest_NQR_line_MHz": 0.153}, "H9": {"Vzz_1e21_V_per_m2": 2.72, "asymmetry": 0.12, "isotope": "2H", "quadrupole_coupling_size_MHz": 0.188, "highest_NQR_line_MHz": 0.147}, "H10": {"Vzz_1e21_V_per_m2": 2.57, "asymmetry": 0.14, "isotope": "2H", "quadrupole_coupling_size_MHz": 0.178, "highest_NQR_line_MHz": 0.14}, "H11": {"Vzz_1e21_V_per_m2": 2.75, "asymmetry": 0.08, "isotope": "2H", "quadrupole_coupling_size_MHz": 0.19, "highest_NQR_line_MHz": 0.146}, "H12": {"Vzz_1e21_V_per_m2": 2.84, "asymmetry": 0.13, "isotope": "2H", "quadrupole_coupling_size_MHz": 0.196, "highest_NQR_line_MHz": 0.154}, "H13": {"Vzz_1e21_V_per_m2": 2.65, "asymmetry": 0.08, "isotope": "2H", "quadrupole_coupling_size_MHz": 0.183, "highest_NQR_line_MHz": 0.141}, "H14": {"Vzz_1e21_V_per_m2": 2.73, "asymmetry": 0.08, "isotope": "2H", "quadrupole_coupling_size_MHz": 0.188, "highest_NQR_line_MHz": 0.145}, "Zn1": {"Vzz_1e21_V_per_m2": 4.58, "asymmetry": 0.15, "isotope": "67Zn", "quadrupole_coupling_size_MHz": 13.5, "highest_NQR_line_MHz": 4.04}, "Zn2": {"Vzz_1e21_V_per_m2": 1.93, "asymmetry": 0.59, "isotope": "67Zn", "quadrupole_coupling_size_MHz": 5.69, "highest_NQR_line_MHz": 1.61}, "C1": {"Vzz_1e21_V_per_m2": 4.01, "asymmetry": 0.15}, "C2": {"Vzz_1e21_V_per_m2": 3.65, "asymmetry": 0.42}, "C3": {"Vzz_1e21_V_per_m2": 3.96, "asymmetry": 0.06}, "As1": {"Vzz_1e21_V_per_m2": 7.18, "asymmetry": 0.62, "Vzz_axis": "at 85° to its shortest bond (to O)", "isotope": "75As", "quadrupole_coupling_size_MHz": 54.0, "highest_NQR_line_MHz": 28.7}, "As2": {"Vzz_1e21_V_per_m2": -3.09, "asymmetry": 0.91, "Vzz_axis": "towards a neighbouring O", "isotope": "75As", "quadrupole_coupling_size_MHz": 23.2, "highest_NQR_line_MHz": 13.1}, "O1": {"Vzz_1e21_V_per_m2": 12.9, "asymmetry": 0.54, "isotope": "17O", "quadrupole_coupling_size_MHz": 7.95, "highest_NQR_line_MHz": 2.27}, "O2": {"Vzz_1e21_V_per_m2": 12.7, "asymmetry": 0.54, "isotope": "17O", "quadrupole_coupling_size_MHz": 7.87, "highest_NQR_line_MHz": 2.24}, "O3": {"Vzz_1e21_V_per_m2": 12.2, "asymmetry": 0.92, "isotope": "17O", "quadrupole_coupling_size_MHz": 7.53, "highest_NQR_line_MHz": 2.02}, "O4": {"Vzz_1e21_V_per_m2": 12.2, "asymmetry": 0.16, "isotope": "17O", "quadrupole_coupling_size_MHz": 7.54, "highest_NQR_line_MHz": 2.25}, "O5": {"Vzz_1e21_V_per_m2": -10.6, "asymmetry": 0.81, "isotope": "17O", "quadrupole_coupling_size_MHz": 6.55, "highest_NQR_line_MHz": 1.79}, "O6": {"Vzz_1e21_V_per_m2": 12.9, "asymmetry": 0.09, "isotope": "17O", "quadrupole_coupling_size_MHz": 8.0, "highest_NQR_line_MHz": 2.4}, "O7": {"Vzz_1e21_V_per_m2": 12.7, "asymmetry": 0.1, "isotope": "17O", "quadrupole_coupling_size_MHz": 7.85, "highest_NQR_line_MHz": 2.35}, "O8": {"Vzz_1e21_V_per_m2": -10.9, "asymmetry": 0.81, "isotope": "17O", "quadrupole_coupling_size_MHz": 6.72, "highest_NQR_line_MHz": 1.84}, "O9": {"Vzz_1e21_V_per_m2": 13.4, "asymmetry": 0.34, "isotope": "17O", "quadrupole_coupling_size_MHz": 8.29, "highest_NQR_line_MHz": 2.43}, "O10": {"Vzz_1e21_V_per_m2": 13.4, "asymmetry": 0.35, "isotope": "17O", "quadrupole_coupling_size_MHz": 8.29, "highest_NQR_line_MHz": 2.43}}}, "structure": {"cell": {"a": 6.604, "b": 7.986, "c": 11.231, "alpha": 103.08, "beta": 101.04, "gamma": 96.36}, "sites": [["N", "2i", 0.2061, 0.2026, 0.0564], ["H", "2i", -0.0004, 0.6877, 0.7042], ["H", "2i", 0.0636, 0.6789, 0.9605], ["H", "2i", 0.0609, 0.3028, 0.9088], ["H", "2i", 0.1169, -0.0018, 0.893], ["H", "2i", 0.1735, 0.4587, 0.0554], ["H", "2i", 0.2099, 0.94, 0.0368], ["H", "2i", 0.2126, 0.225, 0.1538], ["H", "2i", 0.2499, 0.1607, 0.7352], ["H", "2i", 0.3144, 0.7624, 0.2529], ["H", "2i", 0.4204, 0.0359, 0.7433], ["H", "2i", 0.4317, 0.2076, 0.9469], ["H", "2i", 0.4754, 0.633, 0.2303], ["H", "2i", 0.4941, 0.3694, 0.093], ["H", "2i", 0.4873, 0.8509, 0.9077], ["Zn", "2i", 0.1579, 0.8846, 0.5494], ["Zn", "2i", 0.3389, 0.5629, 0.4082], ["C", "2i", 0.0843, 0.3299, 0.0103], ["C", "2i", 0.1109, 0.0185, 0.9919], ["C", "2i", 0.4275, 0.2343, 0.0458], ["As", "2i", 0.1797, 0.4596, 0.656], ["As", "2i", 0.3212, 0.1283, 0.3703], ["O", "2i", 0.0596, 0.6448, 0.4269], ["O", "2i", 0.143, 0.0685, 0.4499], ["O", "2i", 0.1517, 0.6745, 0.7154], ["O", "2i", 0.2407, 0.2941, 0.3083], ["O", "2i", 0.2658, 0.0364, 0.727], ["O", "2i", 0.2744, 0.3773, 0.775], ["O", "2i", 0.3306, 0.9672, 0.2471], ["O", "2i", 0.3312, 0.6375, 0.2435], ["O", "2i", 0.3526, 0.4659, 0.5651], ["O", "2i", 0.44, 0.8135, 0.5308]], "relaxed_in": "r²SCAN+rVV10", "starting_structure": "a measured one from the Crystallography Open Database"}, "ground_state": {"method": "r²SCAN+rVV10", "program": "dft", "energy_above_hull_meV_per_atom": 102, "magnetic_order": "none"}, "notes_on_the_results": {"notes": ["By Löwdin's projections, As1's p orbital along the axis of Vzz holds 0.67 electrons, and the two across it 0.66 each on average; As2's p orbital along the axis of Vzz holds 0.66 electrons, and the two across it 0.67 each on average. These counts move charge from anions to cations, so they compare only between sites with like neighbours, and to about 0.03 electron. In our tests an imbalance of under 0.2 electron followed the gradient poorly.", "Where the asymmetry is near 1, Vzz's sign and axis say little."]}, "run_times": {"this_property": ["r²SCAN+rVV10 single point with electric field gradients (64 atoms, 80 k-points): 37 s on 16 vCPUs (AMD EPYC).", "r²SCAN+rVV10 single point (64 atoms, 80 k-points): 74 s on 16 vCPUs (AMD EPYC).", "Together these used 30 vCPU-minutes."]}}